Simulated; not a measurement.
{"formula": "MgScAlO4", "space_group": "R3m", "property": "Bader charges", "method": {"name": "r²SCAN, with Bader's analysis of the density", "program": "our DFT code", "known_error": "In our tests on over 100 crystals, our DFT code's and VASP's mean charges of an element differed by 0.01 e in the median, and by about 0.3 e at most, in perchlorates, where our DFT code's match a calculation with all the electrons."}, "notes": ["Sites are numbered by element in the order of the structure's list, and are given only where an element's atoms differ by 0.05 e or more.", "A Bader charge is not an oxidation state: in a salt it's usually smaller, and in an alloy it also counts how the atoms share the space.", "Our own script averages the atoms' charges, and gives any maximum of the density on a bond between two like atoms of a non-metal or metalloid to those atoms.", "The remaining notes are on the crystal's structure and ground state.", "The gap in r²SCAN is typically 20 to 30% too narrow, by our tests."], "values": {"mean_charges_e": {"Mg": 1.74, "Sc": 2.12, "Al": 2.58, "O": -1.61}, "charges_of_unlike_sites_e": {"O1": -1.73, "O2": -1.72, "O3": -1.5, "O4": -1.48}, "mean_basin_volumes_Å3": {"Mg": 4.8, "Sc": 8.4, "Al": 3.5, "O": 14.7}}, "structure": {"cell": {"a": 3.241, "c": 24.816}, "sites": [["Mg", "3a", 0, 0, 0], ["Sc", "3a", 0, 0, 0.2125], ["Al", "3a", 0, 0, 0.4301], ["O", "3a", 0, 0, 0.0959], ["O", "3a", 0, 0, 0.355], ["O", "3a", 0, 0, 0.5046], ["O", "3a", 0, 0, 0.9203]], "relaxed_in": "r²SCAN", "starting_structure": "a calculated one from the Materials Project"}, "ground_state": {"method": "r²SCAN", "program": "our DFT code", "energy_above_hull_meV_per_atom": 54, "magnetic_order": "none"}, "run_times": {"this_property": ["Our DFT code, r²SCAN single point with Bader charges (7 atoms, 675 k-points): 9 s on 4 vCPUs (AMD EPYC)."]}}